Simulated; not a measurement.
{"formula": "BaSr(CN2)Br2", "space_group": "Cm", "property": "spin–orbit splittings at the band edges", "method": {"name": "r²SCAN with spin–orbit coupling", "program": "dft", "known_error": "In our tests on 11 semiconductors with no atom heavier than tellurium, r²SCAN's split-off energies were typically 5% under the measured ones (in Carrier and Wei, arXiv:cond-mat/0403409), while its gaps are usually too narrow, and its spin splittings have had only one test against measurement (Sakano et al., arXiv:1205.3005)."}, "notes": ["The bands, and so the gap, were made self-consistent with spin–orbit coupling, with no atom moved.", "Coordinates of k are in the reciprocal axes of the conventional cell.", "The remaining notes are on the crystal's structure and ground state.", "The gap in r²SCAN is typically 20 to 30% too narrow, by our tests."], "structure": {"cell": {"a": 10.132, "b": 4.509, "c": 7.705, "beta": 96.75}, "sites": [["Ba", "2a", 0, 0, 0], ["Sr", "2a", 0.358, 0, 0.5714], ["C", "2a", 0.675, 0, 0.773], ["N", "2a", 0.5624, 0, 0.8185], ["N", "2a", 0.7875, 0, 0.7274], ["Br", "2a", 0.0473, 0, 0.4477], ["Br", "2a", 0.3108, 0, 0.1495]], "relaxed_in": "r²SCAN", "starting_structure": "a calculated one from the Open Quantum Materials Database"}, "values": {"r²SCAN_gap_without_the_coupling_eV": 4.39, "r²SCAN_gap_with_the_coupling_eV": 4.39, "valence_top_at": "zone-boundary point k = (1, 0, −0.5)", "conduction_bottom_at": "Γ", "valence_spin_splitting_meV": 0, "valence_spin_splitting_coefficient_α_eV_Å": "under 0.05", "conduction_spin_splitting_meV": 0, "conduction_spin_splitting_coefficient_α_eV_Å": "under 0.05"}, "ground_state": {"method": "r²SCAN", "program": "dft", "energy_above_hull_meV_per_atom": 16, "magnetic_order": "none"}, "notes_on_the_results": {"notes": ["Without the coupling, neither edge is a threefold level that lies clear of the other bands, so no split-off energy is given.", "Spins at the valence edge: the band's two branches lie within 1 meV of each other. Near the zone-boundary point k = (1, 0, −0.5) they have no splitting that is linear in k, or one with a coefficient under 0.05 eV Å. The fit gives about 0.014, which is too small to be resolved here.", "Spins at the conduction edge: the band's two branches lie within 1 meV of each other. Near Γ they have no splitting that is linear in k, or one with a coefficient under 0.05 eV Å. The fit gives about 0.012, which is too small to be resolved here."]}, "run_times": {"this_property": ["r²SCAN+SOC single point with band energies (7 atoms, 60 k-points, with a search for the band edges over many further k-points): 14 s on 16 vCPUs (AMD EPYC)."]}}